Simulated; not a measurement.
{"formula": "C13H14N4S", "space_group": "Pc", "property": "spin–orbit splittings at the band edges", "method": {"name": "r²SCAN with spin–orbit coupling", "program": "dft", "known_error": "In our tests on 11 semiconductors with no atom heavier than tellurium, r²SCAN's split-off energies were typically 5% under the measured ones (in Carrier and Wei, arXiv:cond-mat/0403409), while its gaps are usually too narrow, and its spin splittings have had only one test against measurement (Sakano et al., arXiv:1205.3005)."}, "notes": ["The bands, and so the gap, were made self-consistent with spin–orbit coupling, with no atom moved.", "Coordinates of k are in the reciprocal axes of the conventional cell.", "The remaining notes are on the crystal's structure and ground state.", "In a crystal of molecules, the gap in r²SCAN+rVV10 was typically 35 to 45% narrower than by G₀W₀ in our tests."], "values": {"r²SCAN_gap_without_the_coupling_eV": 3.21, "r²SCAN_gap_with_the_coupling_eV": 3.21, "valence_top_at": "near k = (0.46, 0.04, −0.29)", "conduction_bottom_at": "near k = (0, 0.42, 0)", "valence_spin_splitting_meV": 5, "valence_spin_splitting_coefficient_α_eV_Å": 0.05, "conduction_spin_splitting_meV": 0}, "structure": {"cell": {"a": 6.831, "b": 9.074, "c": 10.373, "beta": 108.58}, "sites": [["C", "2a", 0, 0.0042, 0], ["C", "2a", 0.0675, 0.2425, 0.4253], ["C", "2a", 0.1461, 0.4785, 0.335], ["C", "2a", 0.2323, 0.3549, 0.0395], ["C", "2a", 0.2987, 0.4408, 0.9508], ["C", "2a", 0.4109, 0.1565, 0.7563], ["C", "2a", 0.5104, 0.4472, 0.9723], ["C", "2a", 0.5606, 0.2856, 0.1624], ["C", "2a", 0.5834, 0.2097, 0.7278], ["C", "2a", 0.6108, 0.013, 0.93], ["C", "2a", 0.643, 0.3689, 0.0798], ["C", "2a", 0.7772, 0.1596, 0.8052], ["C", "2a", 0.7934, 0.06, 0.9103], ["H", "2a", -0.0106, 0.4859, 0.8258], ["H", "2a", 0.0681, 0.3487, 0.026], ["H", "2a", 0.1068, 0.0956, 0.0367], ["H", "2a", 0.1747, 0.494, 0.7401], ["H", "2a", 0.2044, 0.0492, 0.3903], ["H", "2a", 0.2349, 0.2662, 0.2914], ["H", "2a", 0.2574, 0.195, 0.6985], ["H", "2a", 0.5716, 0.5129, 0.9065], ["H", "2a", 0.5657, 0.2889, 0.6465], ["H", "2a", 0.617, 0.0656, 0.5102], ["H", "2a", 0.6596, 0.2234, 0.2478], ["H", "2a", 0.8085, 0.3724, 0.0997], ["H", "2a", 0.9143, 0.1981, 0.7837], ["H", "2a", 0.9798, 0.052, 0.5879], ["N", "2a", 0.0982, 0.0958, 0.4302], ["N", "2a", 0.1578, 0.3192, 0.3483], ["N", "2a", 0.358, 0.2785, 0.1433], ["N", "2a", 0.423, 0.0586, 0.8548], ["S", "2a", 0.9244, 0.3266, 0.5107]], "relaxed_in": "r²SCAN+rVV10", "starting_structure": "a measured one from the Crystallography Open Database"}, "ground_state": {"method": "r²SCAN+rVV10", "program": "dft", "energy_above_hull_meV_per_atom": 192, "magnetic_order": "none"}, "notes_on_the_results": {"notes": ["Without the coupling, neither edge is a threefold level that lies clear of the other bands, so no split-off energy is given.", "Spins at the valence edge: the band's two branches lie 5.1 meV apart. The edge lies 0.129 Å⁻¹ from the zone-boundary point k = (0.5, 0, −0.5), where time reversal makes them meet, and 4.8 meV higher than the band there. Near that point they part by 2αk, with a linear coefficient α of 0.05 eV Å roughly along [1 0 −3], under 0.05 roughly along [3 0 1], and next to nothing at right angles to both. The spins keep mostly to one axis, along [0 1 0]. Their component along it makes up 100% of their squared length, with each direction of k weighted by its splitting squared. But the spin–orbit field that splits the branches keeps less to one axis than the spins do, since they follow it more fully along some axes than along others. The field's share, which is the largest α² over the sum of α² along α's three principal axes, is 90%, and counts as the overall share. Rashba's pattern makes up 50% of the spins' squared length, with the same weights.", "Spins at the conduction edge: the band's two branches lie within 1 meV of each other. The edge lies 0.058 Å⁻¹ from the zone-boundary point k = (0, 0.5, 0), where time reversal makes them meet, and 1.8 meV lower than the band there. That is more than the splitting, so the edge has been moved by something else, and no linear coefficient describes it."]}, "run_times": {"this_property": ["r²SCAN single point, 2 runs (64 atoms): 7 s (20 k-points) and 53 s (60 k-points) on 16 vCPUs.", "r²SCAN single point with band energies, 2 runs (64 atoms, 20 k-points): 43 s (bands at 36 k-points) and 80 s (bands at 69 k-points) on 16 vCPUs (Intel Xeon).", "r²SCAN+SOC single point with band energies (64 atoms, 20 k-points, with a search for the band edges over many further k-points): 3.7 min on 16 vCPUs (Intel Xeon).", "Together these used 1.8 vCPU-hours."]}}